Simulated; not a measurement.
{"formula": "Sc3FeZn2", "space_group": "P4/mmm", "property": "Bader charges", "method": {"name": "r²SCAN, with Bader's analysis of the density", "program": "our DFT code", "known_error": "In our tests on over 100 crystals, our DFT code's and VASP's mean charges of an element differed by 0.01 e in the median, and by about 0.3 e at most, in perchlorates, where our DFT code's match a calculation with all the electrons."}, "notes": ["A Bader charge is not an oxidation state: in a salt it's usually smaller, and in an alloy it also counts how the atoms share the space.", "Our own script averages the atoms' charges, and gives any maximum of the density on a bond between two like atoms of a non-metal or metalloid to those atoms.", "Electrons between the atoms, as in an electride, count as an atom's unless the density has a maximum there.", "The remaining notes are on the crystal's structure and ground state.", "r²SCAN puts the magnetic metals Cr, Fe and Co too low in energy beside many of their compounds, so one that has been made can seem unstable, most of all where that element is among its competing phases.", "r²SCAN can give a metal moments that are too large, or that the real one lacks, and can choose the wrong order."], "caution": "The crystal's structure or ground state is in some doubt; see the notes after the results.", "structure": {"cell": {"a": 3.271, "c": 10.034}, "sites": [["Sc", "1a", 0, 0, 0], ["Sc", "2g", 0, 0, 0.3452], ["Fe", "1d", 0.5, 0.5, 0.5], ["Zn", "2h", 0.5, 0.5, 0.1719]], "relaxed_in": "r²SCAN", "starting_structure": "a calculated one from the Alexandria database"}, "values": {"mean_charges_e": {"Sc": 1.41, "Fe": -1.52, "Zn": -1.35}, "mean_basin_volumes_Å3": {"Sc": 12.0, "Fe": 23.0, "Zn": 24.1}}, "ground_state": {"method": "r²SCAN", "program": "our DFT code", "energy_above_hull_meV_per_atom": 67, "magnetic_order": "ferromagnetic", "kind_of_order_is_decided_in_this_method": false}, "notes_on_the_results": {"notes": ["The remaining notes are on the crystal's structure and ground state.", "The magnetic order is undecided, since the lowest states are too close to rank with confidence."]}, "run_times": {"this_property": ["Our DFT code, r²SCAN single point with Bader charges (6 atoms, 968 k-points, spin-polarised): 85 s on 4 vCPUs (Intel Xeon)."]}}